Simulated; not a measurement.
{"material": "Hf0.5Zr0.5O2 with Sc on 6.25% of the cation sites, compensating vacancies on 1.56% of the O sites and uncompensated vacancies on 1.56% of the O sites, stress-free", "series": ["Hf0.5Zr0.5O2 with 2 Sc on cation sites, 1 anion vacancy and n uncompensated anion vacancies, in a cell of 32 formula units, stress-free: the number n changes", "Hf0.5Zr0.5O2 with 2 X on cation sites, 1 anion vacancy and 1 uncompensated anion vacancy, in a cell of 32 formula units, stress-free: the element X changes", "Fluorite oxides with 2 Sc on cation sites, 1 anion vacancy and 1 uncompensated anion vacancy, in a cell of 32 formula units, stress-free: the host changes"], "method": "Plane-wave PAW DFT in our DFT code, with static nuclei, in a neutral periodic cell of 32 formula units, Hf15Zr15Sc2O62. Structures were searched with the learned potential PET-MAD, which also proposed the steps, and relaxed on r²SCAN+rVV10's forces at the k-point (¼, ¼, ¼). Values in r²SCAN, PBEsol and LDA are each relaxed again in that functional, on its own lattice, and HSE06's are single points on the r²SCAN+rVV10 structures. Energies, gaps and charges are taken on four k-points that include Γ, after a search for lower electronic states, which also tries spin in the main method and r²SCAN, and in the others if the gap is narrow. A gap is between the last filled and the first empty level there, a defect's included. The smooth cutoff is centred at 570 eV, or 510 eV in HSE06. The cell's edges are free and its angles held, but for the monoclinic phase's own. The polar phase's long axis is a, its polar and spacer layers alternate along b, and its polar axis is c. Space groups are those of the pure oxides. Each phase was tested for a plateau by relaxing its atoms further, towards 0.001 eV/Å, and then its cell if they moved, and any fall of over 0.5 meV per formula unit was kept. The cations are in one fixed quasi-random arrangement. Coordinations are Hoppe's effective ones, with their weighted bond lengths. PET-MAD tried each compensating vacancy or guest anion on each site in turn, separately in each stress-free phase. Uncompensated vacancies were put in one at a time, and r²SCAN+rVV10 tried each on every distinct site of each stress-free phase. The search for the tetragonal phase leans against forms in which Hf and Zr lose their eighth bond, and of two searches for a sevenfold phase, one that keeps it whole is preferred to one that half collapses. Two cells' levels are lined up by the mean electrostatic potential at their O atoms. There is no vibrational, surface or interface energy.", "known_errors": ["The checks against measurements give mean differences, for r²SCAN+rVV10 unless another method is named. Our marks were set beforehand. A value's is in brackets, and changes between compositions or stresses have to be within 50% of their size, with 80% going the right way.", "The polar phase's lattice constants, against measured ones of HfO2 with Ce, Y or Zr and of ZrO2: 0.6% off on 16 values (mark 1%). This met our marks.", "The HSE06 gap, against a film of Hf0.5Zr0.5O2: 6% too high on 1 value (mark 10%). This met our marks.", "The tetragonal phase's energy over the monoclinic's at 0 K, against the heats of that change in hot HfO2 and ZrO2: 28% too high on 2 values (mark 30%); the change is 98% off. This missed our marks.", "Whether the dopants with which one lab found a high remanent polarisation (Y, La, Sr, Ba, Nd, Sm and Er) favour polar over monoclinic HfO2, at 6.25%, more than those with a low one (Al, Ga, In, Mg, Co and Ni): 42 of 42 pairs go the right way. This met our marks. The order within either group wasn't tested.", "Which way HfO2's phases move with more Y, Sr, Ba, Mg or Ce, against experiment: 5 of 6 go the right way. This met our marks. The wrong one is Mg's.", "Other dopants weren't checked, nor the effects of vacancies or strain.", "VASP's r²SCAN+rVV10 differs by 6% on 23 energies (of 36 meV per formula unit on average).", "In undoped crystals, on 33 energies (of 47 meV per formula unit on average), the differences from the RPA are 6% for r²SCAN+rVV10, 33% for r²SCAN, 13% for PBEsol, 35% for LDA and 50% for HSE06.", "A doped cell's stress-free phases are searched twice, the second time harder. So a lower form may remain.", "Another quasi-random arrangement of the dopants changed 84 energies between phases by 24% on average, and 28 meV per formula unit at most."], "doubts": ["Some of these results are doubtful; see the notes after them."], "energy_over_the_polar_phase_meV_per_formula_unit": {"monoclinic (P2₁/c)": {"r²SCAN+rVV10": -32.3, "r²SCAN": -48.0, "PBEsol": -48.8, "LDA": -37.6, "HSE06": -59.2, "methods_agree_on_the_sign": "yes"}, "antipolar orthorhombic (Pbca)": {"r²SCAN+rVV10": -14.9, "r²SCAN": -10.8, "PBEsol": -12.4, "LDA": -15.1, "HSE06": -8.0, "methods_agree_on_the_sign": "yes"}, "tetragonal (P4₂/nmc)": {"r²SCAN+rVV10": 24.3, "r²SCAN": 28.2, "PBEsol": 24.6, "LDA": 12.0, "HSE06": 27.5, "methods_agree_on_the_sign": "yes"}, "non-polar orthorhombic (Pbcn)": {"r²SCAN+rVV10": 117.2, "r²SCAN": 79.2, "PBEsol": 114.5, "HSE06": 56.0, "methods_agree_on_the_sign": "yes among these, but there is no value in LDA"}}, "lowest_of_these": {"r²SCAN+rVV10": "monoclinic", "r²SCAN": "monoclinic", "PBEsol": "monoclinic", "LDA": "monoclinic", "HSE06": "monoclinic"}, "changes": {"from": "Hf0.5Zr0.5O2 with Sc on 6.25% of the cation sites and compensating vacancies on 1.56% of the O sites, stress-free", "the monoclinic (P2₁/c) phase's energy over the polar phase's, in meV per formula unit": {"r²SCAN+rVV10": 6.8, "r²SCAN": 7.2, "PBEsol": 6.5, "LDA": 5.7, "HSE06": 6.7, "methods_agree_on_the_sign": "yes"}, "the antipolar orthorhombic (Pbca) phase's energy over the polar phase's, in meV per formula unit": {"r²SCAN+rVV10": -1.3, "r²SCAN": -0.5, "PBEsol": -1.3, "LDA": -2.3, "HSE06": -0.3, "methods_agree_on_the_sign": "too close to tell"}, "the tetragonal (P4₂/nmc) phase's energy over the polar phase's, in meV per formula unit": {"r²SCAN+rVV10": -9.1, "r²SCAN": -9.7, "PBEsol": -7.5, "LDA": -5.5, "HSE06": -9.3, "methods_agree_on_the_sign": "yes"}, "the non-polar orthorhombic (Pbcn) phase's energy over the polar phase's, in meV per formula unit": {"r²SCAN+rVV10": 12.1, "r²SCAN": 13.4, "PBEsol": 14.2, "HSE06": 13.5, "methods_agree_on_the_sign": "yes among these, but there is no value in LDA", "note": "The other case's record lists a doubt on this."}, "the polar phase's gap, in eV": {"r²SCAN+rVV10": -2.37, "r²SCAN": -2.39, "PBEsol": -2.23, "LDA": -2.27, "HSE06": -2.87, "methods_agree_on_the_sign": "yes"}, "the polar phase's last filled and first empty levels, in eV": {"HSE06": [2.85, -0.03]}}, "phases": {"polar orthorhombic (Pca2₁)": {"search": "The last vacancy had 63 distinct sites, and r²SCAN+rVV10 refined 6.", "r²SCAN+rVV10": {"a_b_c_A": [5.244, 5.039, 5.066], "volume_per_cation_site_A3": 33.47, "by_element": {"Sc": {"coordination": 6.2, "bond_A": 2.136, "bader_charge_e": 2.12}, "Hf": {"coordination": 6.6, "bond_A": 2.127, "bader_charge_e": 2.72}, "Zr": {"coordination": 6.5, "bond_A": 2.139, "bader_charge_e": 2.61}, "O": {"coordination": 3.4, "bond_A": 2.133, "bader_charge_e": -1.36}}, "mean_anion_shifts_from_fluorite_A": {"tetragonal_along_a": 0.349, "polar_along_c": 0.275, "antipolar_along_c": 0.272}, "rms_shift_from_the_pure_phase_A": 0.08}, "r²SCAN": {"a_b_c_A": [5.259, 5.051, 5.08]}, "PBEsol": {"a_b_c_A": [5.235, 5.033, 5.058]}, "LDA": {"a_b_c_A": [5.19, 4.995, 5.015]}, "gap_eV": {"r²SCAN+rVV10": 1.51, "r²SCAN": 1.56, "PBEsol": 1.26, "LDA": 1.18, "HSE06": 2.15}, "lowest_sites_found": [{"what": "anion vacancy", "bonded_sites": ["Hf", "Zr", "Zr", "Zr"], "nearest_dopant_A": 4.0, "nearest_vacancy_A": 3.9}, {"what": "anion vacancy", "bonded_sites": ["Hf", "Sc", "Zr"], "nearest_dopant_A": 2.0, "nearest_vacancy_A": 3.9}]}, "monoclinic (P2₁/c)": {"search": "The last vacancy had 63 distinct sites, and r²SCAN+rVV10 refined 6.", "r²SCAN+rVV10": {"a_b_c_A": [5.277, 5.116, 5.193], "angles_deg": [90.0, 90.0, 99.3], "volume_per_cation_site_A3": 34.59, "by_element": {"Sc": {"coordination": 5.8, "bond_A": 2.115, "bader_charge_e": 2.09}, "Hf": {"coordination": 6.5, "bond_A": 2.123, "bader_charge_e": 2.64}, "Zr": {"coordination": 6.6, "bond_A": 2.137, "bader_charge_e": 2.68}, "O": {"coordination": 3.4, "bond_A": 2.13, "bader_charge_e": -1.35}}}, "r²SCAN": {"a_b_c_A": [5.31, 5.139, 5.19], "angles_deg": [90.0, 90.0, 99.5]}, "PBEsol": {"a_b_c_A": [5.28, 5.116, 5.181], "angles_deg": [90.0, 90.0, 99.6]}, "LDA": {"a_b_c_A": [5.226, 5.071, 5.148], "angles_deg": [90.0, 90.0, 99.6]}, "gap_eV": {"r²SCAN+rVV10": 1.65, "r²SCAN": 1.68, "PBEsol": 1.37, "LDA": 1.29, "HSE06": 2.26}, "last_filled_and_first_empty_levels'_shifts_from_the_polar_phase_eV": {"HSE06": [-0.13, -0.02]}, "lowest_sites_found": [{"what": "anion vacancy", "bonded_sites": ["Hf", "Hf", "Hf", "Sc"], "nearest_dopant_A": 2.2, "nearest_vacancy_A": 4.0}, {"what": "anion vacancy", "bonded_sites": ["Hf", "Sc", "Zr"], "nearest_dopant_A": 2.0, "nearest_vacancy_A": 4.0}]}, "antipolar orthorhombic (Pbca)": {"search": "The last vacancy had 63 distinct sites, and r²SCAN+rVV10 refined 6.", "r²SCAN+rVV10": {"a_b_c_A": [5.23, 5.014, 5.065], "volume_per_cation_site_A3": 33.2, "by_element": {"Sc": {"coordination": 5.9, "bond_A": 2.129, "bader_charge_e": 2.08}, "Hf": {"coordination": 6.7, "bond_A": 2.13, "bader_charge_e": 2.71}, "Zr": {"coordination": 6.6, "bond_A": 2.144, "bader_charge_e": 2.62}, "O": {"coordination": 3.4, "bond_A": 2.135, "bader_charge_e": -1.36}}}, "r²SCAN": {"a_b_c_A": [5.24, 5.028, 5.08]}, "PBEsol": {"a_b_c_A": [5.223, 5.008, 5.057]}, "LDA": {"a_b_c_A": [5.183, 4.969, 5.013]}, "gap_eV": {"r²SCAN+rVV10": 1.5, "r²SCAN": 1.56, "PBEsol": 1.24, "LDA": 1.15, "HSE06": 2.1}, "last_filled_and_first_empty_levels'_shifts_from_the_polar_phase_eV": {"HSE06": [0.02, -0.03]}, "lowest_sites_found": [{"what": "anion vacancy", "bonded_sites": ["Hf", "Sc", "Zr", "Zr"], "nearest_dopant_A": 2.2, "nearest_vacancy_A": 4.2}, {"what": "anion vacancy", "bonded_sites": ["Hf", "Sc", "Zr"], "nearest_dopant_A": 2.0, "nearest_vacancy_A": 4.2}]}, "tetragonal (P4₂/nmc)": {"search": "The last vacancy had 63 distinct sites, and r²SCAN+rVV10 refined 6.", "r²SCAN+rVV10": {"a_b_c_A": [5.163, 5.065, 5.068], "volume_per_cation_site_A3": 33.14, "by_element": {"Sc": {"coordination": 6.3, "bond_A": 2.153, "bader_charge_e": 2.12}, "Hf": {"coordination": 6.6, "bond_A": 2.13, "bader_charge_e": 2.73}, "Zr": {"coordination": 6.6, "bond_A": 2.157, "bader_charge_e": 2.62}, "O": {"coordination": 3.4, "bond_A": 2.144, "bader_charge_e": -1.36}}, "rms_shift_from_the_pure_phase_A": 0.18, "share_of_Hf_and_Zr_with_eight_bonds_of_those_that_vacancies_allow": 0.8}, "r²SCAN": {"a_b_c_A": [5.185, 5.078, 5.081]}, "PBEsol": {"a_b_c_A": [5.15, 5.06, 5.062]}, "LDA": {"a_b_c_A": [5.084, 5.012, 5.015]}, "gap_eV": {"r²SCAN+rVV10": 1.5, "r²SCAN": 1.5, "PBEsol": 1.19, "LDA": 1.13, "HSE06": 2.17}, "last_filled_and_first_empty_levels'_shifts_from_the_polar_phase_eV": {"HSE06": [0.48, 0.51]}, "lowest_sites_found": [{"what": "anion vacancy", "bonded_sites": ["Hf", "Zr", "Zr", "Zr"], "nearest_dopant_A": 4.1, "nearest_vacancy_A": 5.7}, {"what": "anion vacancy", "bonded_sites": ["Hf", "Hf", "Sc", "Zr"], "nearest_dopant_A": 2.1, "nearest_vacancy_A": 5.7}]}, "non-polar orthorhombic (Pbcn)": {"search": "The last vacancy had 63 distinct sites, and r²SCAN+rVV10 refined 6.", "r²SCAN+rVV10": {"a_b_c_A": [5.634, 4.98, 5.19], "volume_per_cation_site_A3": 36.41, "by_element": {"Sc": {"coordination": 5.4, "bond_A": 2.084, "bader_charge_e": 2.12}, "Hf": {"coordination": 5.6, "bond_A": 2.072, "bader_charge_e": 2.65}, "Zr": {"coordination": 5.7, "bond_A": 2.093, "bader_charge_e": 2.69}, "O": {"coordination": 2.9, "bond_A": 2.084, "bader_charge_e": -1.36}}}, "r²SCAN": {"a_b_c_A": [5.706, 4.961, 5.227]}, "PBEsol": {"a_b_c_A": [5.659, 4.963, 5.194]}, "gap_eV": {"r²SCAN+rVV10": 1.55, "r²SCAN": 1.56, "PBEsol": 1.08, "HSE06": 1.97}, "last_filled_and_first_empty_levels'_shifts_from_the_polar_phase_eV": {"HSE06": [-0.23, -0.41]}, "lowest_sites_found": [{"what": "anion vacancy", "bonded_sites": ["Hf", "Hf", "Sc"], "nearest_dopant_A": 2.0, "nearest_vacancy_A": 2.6}, {"what": "anion vacancy", "bonded_sites": ["Hf", "Hf", "Zr"], "nearest_dopant_A": 4.6, "nearest_vacancy_A": 2.6}]}}, "r²SCAN+rVV10_structure_of_the_polar_phase": {"cell_A": [[10.488, 0.0, 0.0], [0.0, 10.078, 0.0], [0.0, 0.0, 10.132]], "fractional_positions": {"Sc": "0.0161 0.0060 0.0030; 0.2236 0.5282 0.2600", "Hf": "0.0173 0.0102 0.4988; 0.9820 0.2395 0.7501; 0.0156 0.5084 0.5014; 0.9830 0.7430 0.2491; 0.2644 0.2442 0.4989; 0.2655 0.7435 0.5016; 0.5006 0.2341 0.2584; 0.4847 0.2435 0.7505; 0.5126 0.5083 0.9976; 0.5131 0.5098 0.4968; 0.4812 0.7378 0.2493; 0.7328 0.0092 0.7522; 0.7669 0.2404 0.9999; 0.7692 0.2416 0.5011; 0.7681 0.7397 0.9983", "Zr": "0.9874 0.2426 0.2456; 0.0183 0.5082 0.0008; 0.9832 0.7448 0.7523; 0.2318 0.0100 0.2489; 0.2333 0.0094 0.7494; 0.2589 0.2328 0.9809; 0.2332 0.5082 0.7470; 0.2631 0.7419 0.9984; 0.5176 0.0038 0.0080; 0.5161 0.0052 0.5031; 0.4845 0.7404 0.7487; 0.7423 0.0060 0.2508; 0.7330 0.5094 0.2492; 0.7338 0.5082 0.7491; 0.7666 0.7420 0.5008", "O": "0.1376 0.1463 0.1242; 0.1184 0.1478 0.3748; 0.1326 0.1469 0.6226; 0.1139 0.1437 0.8704; 0.0829 0.4061 0.1762; 0.1809 0.4110 0.4327; 0.0639 0.4096 0.6801; 0.1832 0.4102 0.9262; 0.1275 0.6536 0.1262; 0.1141 0.6493 0.3776; 0.1337 0.6449 0.6246; 0.1167 0.6439 0.8750; 0.0659 0.9129 0.1888; 0.1858 0.9138 0.4328; 0.0647 0.9121 0.6783; 0.1864 0.9121 0.9299; 0.3842 0.1364 0.1205; 0.3704 0.1078 0.3748; 0.3847 0.1058 0.6329; 0.4252 0.3465 0.4135; 0.3176 0.3411 0.6745; 0.4263 0.3381 0.9288; 0.3793 0.6015 0.1252; 0.3657 0.6115 0.3762; 0.3834 0.6057 0.6232; 0.3673 0.6056 0.8743; 0.3220 0.8467 0.1752; 0.4342 0.8401 0.4298; 0.3164 0.8393 0.6790; 0.4324 0.8443 0.9264; 0.6400 0.1431 0.1295; 0.6221 0.1427 0.3799; 0.6351 0.1464 0.6284; 0.6056 0.1397 0.8785; 0.5544 0.4058 0.1759; 0.6771 0.4049 0.4257; 0.5635 0.4099 0.6754; 0.6777 0.4054 0.9277; 0.6296 0.6429 0.1239; 0.6143 0.6436 0.3741; 0.6324 0.6423 0.6231; 0.6164 0.6439 0.8755; 0.5655 0.9123 0.1878; 0.6853 0.9110 0.4335; 0.5668 0.9096 0.6810; 0.6832 0.9094 0.9333; 0.8851 0.1075 0.1244; 0.8700 0.1070 0.3760; 0.8836 0.1046 0.6244; 0.8592 0.1108 0.8721; 0.8174 0.3432 0.1770; 0.9309 0.3430 0.4281; 0.8161 0.3405 0.6777; 0.9325 0.3403 0.9299; 0.8821 0.6041 0.1255; 0.8655 0.6052 0.3748; 0.8838 0.6065 0.6254; 0.8651 0.6035 0.8755; 0.8145 0.8357 0.1802; 0.9334 0.8421 0.4299; 0.8140 0.8404 0.6828; 0.9319 0.8380 0.9319"}}, "notes_on_the_results": {"doubts": ["In LDA, the Pbcn phase relaxed to a structure nearer to the tetragonal phase. It ended 0.09 Å rms from the pure tetragonal phase, with 0 atoms over 0.7 Å from its sites, and 8% of the way to the polar phase.", "The search for electronic states lowered the Pbcn phase by 0.04 eV a cell in r²SCAN+rVV10 and 0.04 eV a cell in r²SCAN. The lower energy is used, but the atoms weren't relaxed again in that state.", "In the Pbcn phase our DFT code warned of no_initial_moments."]}, "run_times": ["one phase's search with PET-MAD, and its r²SCAN+rVV10 relaxations in our DFT code, 5 runs (95 atoms): 687 to 1,662 s each on 4 vCPUs (AMD EPYC).", "one phase's search with PET-MAD, and its r²SCAN+rVV10 relaxations in our DFT code, 5 runs (95 atoms): 828 to 2,273 s each on 8 vCPUs (AMD EPYC).", "r²SCAN+rVV10 single points in our DFT code with a vacancy on each distinct site, and relaxations with steps from PET-MAD, 5 runs (94 atoms): 1,269 to 3,037 s each on 8 vCPUs (AMD EPYC).", "tighter r²SCAN+rVV10 relaxations of the phases in our DFT code, 5 runs (94 atoms): 56 to 150 s each on 8 vCPUs (AMD EPYC, Intel Xeon).", "r²SCAN+rVV10 single points in our DFT code, with a search for lower electronic states and Bader charges (94 atoms): 2,464 s on 16 vCPUs (AMD EPYC).", "the phases, bands and saddle relaxed again in r²SCAN, in our DFT code, with steps from PET-MAD (94 atoms): 5,475 s on 8 vCPUs (AMD EPYC).", "tighter r²SCAN relaxations of the phases in our DFT code (94 atoms): 498 s on 8 vCPUs (Intel Xeon).", "r²SCAN single points in our DFT code, with a search for lower electronic states (94 atoms): 4,429 s on 8 vCPUs (Intel Xeon).", "the phases, bands and saddle relaxed again in PBEsol, in our DFT code, with steps from PET-MAD (94 atoms): 5,574 s on 8 vCPUs (AMD EPYC).", "tighter PBEsol relaxations of the phases in our DFT code (94 atoms): 351 s on 8 vCPUs (Intel Xeon).", "PBEsol single points in our DFT code, with a search for lower electronic states (94 atoms): 119 s on 16 vCPUs (AMD EPYC).", "the phases, bands and saddle relaxed again in LDA, in our DFT code, with steps from PET-MAD (94 atoms): 5,898 s on 8 vCPUs (AMD EPYC).", "tighter LDA relaxations of the phases in our DFT code (94 atoms): 126 s on 8 vCPUs (AMD EPYC).", "LDA single points in our DFT code, with a search for lower electronic states (94 atoms): 110 s on 16 vCPUs (AMD EPYC).", "HSE06 single points in our DFT code, with a search for lower electronic states (94 atoms): 265 s on one H200."]}